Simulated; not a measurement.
{"formula": "Sn3SeS3", "space_group": "P2_1/m", "property": "phonon spectrum", "method": {"name": "harmonic phonons by finite displacements in r²SCAN+rVV10", "program": "The DFT code for the forces and phonopy 4.13 for the interpolation, with our own scripts for the force constants and sums", "known_error": "In our tests on crystals that r²SCAN makes metals without moments, the entropy at 298 K was typically 2% from the measured one and at worst 13% too low (13 crystals), the highest optical frequency at Γ, without any longitudinal shift, typically 4% and at worst 14% (14), and the zone's boundary wasn't tested."}, "notes": ["The force constants are from frozen waves at 8 distinct wavevectors, on a superlattice that is at least 7 Å across. The softest waves were calculated again with more k-points. One further wave was calculated apart, and the interpolation doesn't use it.", "The electrons are smeared by 0.15 eV, which weakens any anomaly that comes from the Fermi surface.", "The sums over the modes are given whether or not the crystal survives to each temperature, and leave out anharmonicity, thermal expansion and the electrons' part.", "The k-points can move a metal's low modes far: in our tests a denser mesh raised one by half in one metal, and made a large imaginary one real in another.", "An instability that the Fermi surface causes between the calculated wavevectors could be missed, as could a weak one to a uniform strain.", "The Debye temperature is that of a Debye spectrum with the same mean frequency, and can lie far from the usual one, which rests on the sound waves.", "Wavevectors q are in the reciprocal axes of the conventional cell.", "The values leave out spin–orbit coupling."], "caution": "Some of these results are doubtful; see the notes after them.", "values": {"has_imaginary_modes": false, "highest_frequency_cm-1": 314, "optical_frequencies_at_gamma_cm-1": [30, 36, 38, 41, 43, 47, 56, 56, 61, 66, 69, 72, 84, 107, 111, 118, 123, 128, 147, 158, 159, 162, 186, 190, 197, 204, 220, 222, 224, 229, 231, 254, 265, 273, 274, 280, 295, 295, 312], "frequencies_at_zone_boundary_cm-1": {"q = (0, 0, 1/2)": [17, 20, 25, 30, 38, 42, 45, 46, 51, 54, 55, 62, 64, 68, 73, 94, 107, 111, 117, 123, 128, 143, 160, 161, 162, 182, 186, 196, 219, 220, 221, 222, 229, 231, 254, 272, 273, 283, 292, 292, 303, 310], "q = (1/2, 0, 0)": [21, 26, 31, 36, 40, 42, 42, 44, 47, 52, 52, 62, 66, 67, 68, 74, 107, 111, 123, 125, 129, 147, 162, 168, 173, 185, 190, 202, 214, 221, 222, 225, 229, 230, 252, 264, 274, 287, 288, 291, 301, 314], "q = (1/2, 0, 1/2)": [22, 25, 34, 36, 37, 43, 44, 45, 46, 53, 57, 61, 65, 68, 76, 88, 106, 115, 118, 126, 129, 144, 162, 166, 168, 184, 185, 195, 204, 221, 225, 227, 229, 230, 256, 265, 275, 282, 294, 298, 304, 311], "q = (0, 1/2, 0)": [40, 40, 50, 50, 54, 54, 66, 66, 72, 72, 81, 81, 87, 87, 101, 101, 117, 117, 142, 142, 151, 151, 157, 157, 182, 182, 201, 201, 212, 212, 235, 235, 243, 243, 258, 258, 267, 267, 280, 280, 290, 290], "q = (1/2, 1/2, 1/2)": [41, 41, 55, 55, 66, 66, 68, 68, 76, 76, 78, 78, 90, 90, 105, 105, 115, 115, 145, 145, 150, 150, 160, 160, 176, 176, 203, 203, 210, 210, 237, 237, 244, 244, 260, 260, 270, 270, 280, 280, 294, 294], "q = (1/2, 1/2, 0)": [41, 41, 50, 50, 64, 64, 68, 68, 74, 74, 76, 76, 90, 90, 107, 107, 115, 115, 147, 147, 149, 149, 161, 161, 183, 183, 200, 200, 210, 210, 239, 239, 241, 241, 259, 259, 270, 270, 280, 280, 290, 290], "q = (0, 1/2, 1/2)": [42, 42, 49, 49, 60, 60, 67, 67, 75, 75, 78, 78, 88, 88, 100, 100, 117, 117, 144, 144, 150, 150, 159, 159, 174, 174, 201, 201, 212, 212, 238, 238, 242, 242, 260, 260, 267, 267, 280, 280, 293, 293]}, "dispersion_cm-1": {"(ζ, 0, 0)": {"ζ = 0": [0, 0, 0, 30, 36, 37, 41, 43, 47, 56, 56, 61, 66, 69, 72, 84, 107, 111, 118, 123, 128, 147, 158, 159, 162, 186, 190, 197, 204, 220, 222, 224, 229, 231, 254, 265, 273, 275, 280, 295, 295, 312], "ζ = 1/4*": [15, 18, 25, 33, 36, 39, 41, 45, 45, 54, 55, 61, 64, 69, 70, 79, 107, 110, 121, 124, 128, 147, 162, 164, 168, 185, 190, 199, 208, 221, 222, 224, 230, 230, 253, 264, 273, 279, 286, 293, 299, 313], "ζ = 1/2": [21, 26, 31, 36, 40, 42, 42, 44, 47, 52, 52, 62, 66, 67, 68, 74, 107, 111, 123, 125, 129, 147, 162, 168, 173, 185, 190, 202, 214, 221, 222, 225, 229, 230, 252, 264, 274, 287, 288, 291, 301, 314]}, "(0, ζ, 0)": {"ζ = 0": [0, 0, 0, 30, 36, 37, 41, 43, 47, 56, 56, 61, 66, 69, 72, 84, 107, 111, 118, 123, 128, 147, 158, 159, 162, 186, 190, 197, 204, 220, 222, 224, 229, 231, 254, 265, 273, 275, 280, 295, 295, 312], "ζ = 1/4*": [13, 21, 24, 33, 46, 51, 53, 56, 61, 63, 76, 79, 86, 90, 92, 109, 111, 115, 131, 141, 144, 144, 152, 156, 180, 184, 192, 192, 213, 226, 229, 239, 246, 247, 252, 256, 258, 261, 274, 282, 283, 303], "ζ = 1/2": [40, 40, 50, 50, 54, 54, 66, 66, 72, 72, 81, 81, 87, 87, 101, 101, 117, 117, 142, 142, 151, 151, 157, 157, 182, 182, 201, 201, 212, 212, 235, 235, 243, 243, 258, 258, 267, 267, 280, 280, 290, 290]}, "(0, 0, ζ)": {"ζ = 0": [0, 0, 0, 30, 36, 37, 41, 43, 47, 56, 56, 61, 66, 69, 72, 84, 107, 111, 118, 123, 128, 147, 158, 159, 162, 186, 190, 197, 204, 220, 222, 224, 229, 231, 254, 265, 273, 275, 280, 295, 295, 312], "ζ = 1/4*": [13, 14, 19, 33, 34, 41, 42, 44, 47, 54, 60, 62, 68, 69, 70, 88, 107, 112, 118, 123, 128, 145, 159, 161, 162, 186, 186, 196, 208, 220, 223, 224, 229, 231, 253, 269, 274, 280, 284, 294, 297, 313], "ζ = 1/2": [17, 20, 25, 30, 38, 42, 45, 46, 51, 54, 55, 62, 64, 68, 73, 94, 107, 111, 117, 123, 128, 143, 160, 161, 162, 182, 186, 196, 219, 220, 221, 222, 229, 231, 254, 272, 273, 283, 292, 292, 303, 310]}}, "density_of_states": {"bin_width_cm-1": 20, "percent_of_modes": [2, 7, 11, 9, 7, 7, 3, 9, 4, 6, 4, 7, 8, 6, 7, 2]}, "mean_frequency_cm-1": 152, "mean_frequency_by_element_cm-1": {"Sn": 101, "Se": 133, "S": 210}, "debye_temperature_of_the_mean_frequency_K": 292, "widest_gap_cm-1": 0, "zero_point_energy_meV_per_atom": 28.3, "vibrational_free_energy_meV_per_atom": {"50 K": 27, "100 K": 21, "200 K": -4, "298 K": -39, "600 K": -190, "1000 K": -451}, "vibrational_entropy_J_per_K_mol_atoms": {"50 K": 7.2, "100 K": 16.3, "200 K": 29.9, "298 K": 39.0, "600 K": 55.9, "1000 K": 68.6}, "isochoric_heat_capacity_J_per_K_mol_atoms": {"50 K": 9.5, "100 K": 16.7, "200 K": 22.1, "298 K": 23.5, "600 K": 24.6, "1000 K": 24.8}, "isochoric_specific_heat_at_298_K_J_per_g_K": 0.31, "mean_on_site_force_constant_N_per_m": {"Sn": 105, "Se": 95, "S": 95}, "rms_displacement_along_one_axis_at_298_K_Å": null, "rms_displacement_along_one_axis_at_0_K_Å": null, "rms_displacement_by_axis_at_298_K_Å": null}, "structure": {"cell": {"a": 9.142, "b": 3.786, "c": 10.773, "beta": 101.72}, "sites": [["Sn", "2e", 0.0626, 0.25, 0.139], ["Sn", "2e", 0.6537, 0.25, 0.6153], ["Sn", "2e", 0.6344, 0.25, 0.1332], ["Se", "2e", 0.7164, 0.25, 0.8657], ["S", "2e", 0.1806, 0.25, 0.7977], ["S", "2e", 0.1585, 0.25, 0.3907], ["S", "2e", 0.5499, 0.25, 0.3775]], "relaxed_in": "r²SCAN+rVV10", "starting_structure": "a calculated one from the Alexandria database"}, "ground_state": {"method": "r²SCAN+rVV10", "program": "dft", "energy_above_hull_meV_per_atom": 84, "magnetic_order": "none"}, "notes_on_the_results": {"notes": ["No mode is imaginary at the wavevectors that were calculated. Between them the interpolation dips to 13i cm⁻¹ in a few modes, which is probably its own error. Calculated directly at q = (0, 1/8, 0), where it gave 13i, the lowest mode is 19 cm⁻¹. At its other dips, calculated directly, the lowest mode is 36 cm⁻¹ at q = (1/2, 1/4, −1/2).", "The zone's boundary is listed only where a wave doubles the cell. The softest mode there has 71% of its kinetic energy on Sn, 17% on Se and 12% on S, and moves the atoms mostly along a. Sn moves furthest.", "The spectrum has no gap wider than 6 cm⁻¹.", "The displacements are unsettled and may be far off, and the sums at 50 to 200 K are less sure than the rest, since they rest on the longest waves, which the interpolation makes too soft.", "It's calculated as a metal, without LO–TO splitting, so if the real crystal has a gap, the top of each band of modes may be too low.", "The dispersion's lines are in the reciprocal axes of the conventional cell, and run from Γ up to the wave that doubles the primitive cell. A point with * is interpolated, which is least sure for the lowest branches, and can make a real mode imaginary. On a superlattice under 10 Å across, a low mode with * can be off by half or more, as one was in our test of HfVGe. Here the interpolation may well make the lowest modes too soft.", "The remaining notes are on the crystal's structure and ground state.", "The crystal's relaxation moved far from the starting structure.", "The ground state's bands, in r²SCAN+rVV10, touch or overlap only slightly, and that functional can close a real gap."]}, "run_times": {"this_property": ["r²SCAN+rVV10 single point, 189 runs: from 8 s (14 atoms, 128 k-points) to 4.0 min (28 atoms, 144 k-points) on 16 vCPUs, summing to 3.6 h.", "phonopy, phonon spectrum and thermal properties from given force constants (14 atoms): 2 s on 4 vCPUs (AMD EPYC).", "phonopy, phonon density of states from given force constants (14 atoms): 1 s on 4 vCPUs (AMD EPYC).", "phonopy, phonon dispersion from given force constants (14 atoms): 1 s on 4 vCPUs (AMD EPYC).", "Together these used 57 vCPU-hours."]}}